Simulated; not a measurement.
{"formula": "CaAl4S7", "space_group": "Pmn2_1", "property": "point defect", "of": {"defect": "La on Ca's site"}, "method": {"name": "r²SCAN supercell at one k-point, searched from several starting structures in PBEsol, corrected for its size, and set against HSE06's band edges", "program": "VASP 6.6.1, with our DFT code for the band edges and the permittivity, and pydefect 0.10.1 for the correction"}, "notes": ["Charges from +1 to −1 were calculated, in a supercell of 96 atoms whose images lie 12.5 Å apart. There, at one mean-value k-point, away from Γ, VASP relaxed eleven defect structures with PBEsol, and then, with r²SCAN, the best at each charge that the defect held. A relaxation stops, often at its first step in the second functional, once it is predicted to gain under 4 meV more in the first or 8 meV in the second, and that gain is counted. One that runs out of steps may have up to 50 meV left. The size correction (after Kumagai and Oba) uses a static permittivity of 6.9 to 8.2 by axis.", "Where La has a partly filled d or f shell, its levels are less sure, since r²SCAN misplaces such a shell.", "Each charge's spin was chosen at a k-point that splits degenerate levels, and in PBEsol unless another came close there, so a higher one may be the true one. Only the nearest neighbours are listed, so longer bonds may be left out. HSE06 often makes so wide a gap too narrow, by a few tenths of an eV or, in the widest, by over 2 eV, so levels may lie further from one edge or both than is given, and one just inside the true gap may be missed. The edges' error also passes into the formation energies of charged states, and of those with a shallow or localised carrier.", "The remaining notes are on the crystal's structure and ground state.", "The gap in r²SCAN is typically 20 to 30% too narrow, by our tests."], "caution": "Some of these results are doubtful; see the notes after them.", "values": {"host_band_gap_eV": 4.52, "stable_charges": [1, 0], "further_charges_may_be_stable": true, "transition_levels": [{"charges": "+1/0", "above_valence_band_eV": null, "below_conduction_band_eV": null}], "formation_energy_with_fermi_level_at_valence_band_top_eV": {"+1": -2.49, "0": null}, "formation_energy_with_fermi_level_in_mid_gap_eV": -0.23, "growth_for_these_energies": {"favours_the_defect": "most", "chemical_potentials_from_elements_at_0_K_eV": {"La": -3.45, "Ca": -3.18}, "in_equilibrium_with": ["the phases into which the crystal would decompose, in its place", "elemental Al", "solid CaAl₂S₄ from the Materials Project", "solid La₃Al₅S₁₂ from Alexandria"]}, "unpaired_electrons": {"+1": 0, "0": 1}}, "structure": {"cell": {"a": 15.119, "b": 6.263, "c": 6.065}, "sites": [["Ca", "2a", 0, 0.0793, 0], ["Al", "4b", 0.1203, 0.6522, 0.2228], ["Al", "4b", 0.2493, 0.8352, 0.7341], ["S", "2a", 0, 0.812, 0.3603], ["S", "4b", 0.1184, 0.7286, 0.8612], ["S", "4b", 0.1191, 0.3064, 0.3114], ["S", "4b", 0.2448, 0.8176, 0.3543]], "relaxed_in": "r²SCAN", "starting_structure": "a guess, made by putting other elements into another crystal's structure, and relaxing or resizing it with learned potentials"}, "ground_state": {"method": "r²SCAN", "program": "our DFT code", "energy_above_hull_meV_per_atom": 53, "magnetic_order": "none"}, "notes_on_the_results": {"notes": ["Aligned by the mean electrostatic potential, HSE06's valence-band top lies 0.45 eV below r²SCAN's, and its conduction-band bottom 0.16 eV above r²SCAN's, whose gap is 3.92 eV with the supercell's settings. Unless it is said below, a deep level stays put while those edges move, so its depth changes by that edge's shift.", "At a charge of +1, it has 5 S at 2.87 to 3.05 Å, where Ca had 5 S at 2.75 to 2.97 Å, and lies 0.3 Å off the site. At a charge of 0, with one unpaired electron and 80% of the atoms' spin on one La, it has 5 S at 2.92 to 3.10 Å, where Ca had 5 S at 2.75 to 2.97 Å, and lies 0.3 Å off the site. At a charge of −1, with two unpaired electrons and 65% of the atoms' spin on one La, it has 6 S at 2.90 to 3.52 Å and 1 Al at 3.47 Å, where Ca had 5 S at 2.75 to 2.97 Å and 1 Al at 3.51 Å, and lies 0.5 Å off the site.", "These energies put the crystal 53 meV per atom above its competing phases of other formulas, so it is taken as level with them, which narrows the chemical potentials' range or fixes them.", "The following capture's numbers are only for information, and aren't settled, since the energy of one of its two charges isn't. At a charge of 0 the defect can capture a hole from the valence-band top, which frees 3.55 eV. The atoms then move, by 2.0 amu^½ Å in mass-weighted distance, and give 0.31 eV to phonons, so the emission peaks at 3.24 eV. Of that relaxation, 0.14 eV is the correction for the cell's size, mostly for the ions' polarisation beyond it. The motion and its forces are only those within the cell. By the forces that set off that motion, the phonons' mean energy is 42 meV, and so the Huang–Rhys factor is 7.4. That makes the band 0.27 eV wide at half its height in the cold, and 0.33 eV at 300 K. The two states' parabolas cross 8.4 eV up, which is the classical barrier to capture without light. Any error in HSE06's gap passes into these energies.", "At a charge of 0 the electron settles on La, whose empty 4f levels r²SCAN puts too low, so that charge's energy and levels aren't settled. At a charge of −1 the electron settles on La, whose empty 4f levels r²SCAN puts too low, so that charge's energy and levels aren't settled. Whether a charge more negative than 0 is stable isn't known, since that turns on an energy that this method can't give.", "These numbers aren't settled, and are only for information. With the Fermi level at the valence-band top, the formation energy came out at 1.06 eV at a charge of 0 and 5.36 eV at −1. Counted from the valence-band top, the runs put the level (+1/0) at 3.55 eV and the level (0/−1) at 4.30 eV.", "With the Fermi level less than 2.49 eV above the valence-band top its energy is below zero, so it would form until it had pushed the Fermi level back. No growth is in equilibrium with so unstable a crystal. Its own atoms' chemical potentials are on average 0.05 eV higher than those that are used, and one element's may be many times that, which would shift the formation energies, but not the levels."], "on_the_method": {"known_error": "Twenty donors' levels were 0.15 eV from measured ones on average, but the seven deeper than 0.1 eV were 0.4 off and the worst 1.4; formation energies were 0.5 eV off for Schottky and Frenkel pairs, nearly all in halides, and a like calculation of neutral oxygen vacancies was 0.8 eV off."}}, "run_times": {"this_property": ["Our DFT code, r²SCAN single point (24 atoms, 18 k-points): 22 s on 4 vCPUs (AMD EPYC).", "Our DFT code, HSE06 single point with band energies (24 atoms, 12 k-points, bands at 5 k-points): 2.7 min on 16 vCPUs (AMD EPYC).", "Our DFT code, r²SCAN single point with band energies (24 atoms, 36 k-points, bands at 4 k-points): 35 s on 4 vCPUs (AMD EPYC).", "Our DFT code, r²SCAN DFPT Γ-point phonons, permittivity and Born charges with their ground state (24 atoms, 18 k-points, further k-points of its own for the field's response): 76 s on 16 vCPUs (AMD EPYC).", "pydefect, finite-size charge corrections, 14 runs: 2 to 3 s each on 4 vCPUs (AMD EPYC), summing to 32 s.", "Its runs, timed or not, include those on the perfect crystal, and any on an element, but not those behind its hull of competing phases."]}}